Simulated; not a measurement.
{"molecule": "ReI", "what": "The cross section and rate for the ionisation of rhenium monoiodide by electrons, with its polarisability, in the gas", "formula": "IRe", "about": "Each species is calculated as one molecule in vacuum, in its lowest form found. Molecules are chosen to fill series, and some have never been made.", "series": ["The ions of MI, in the gas", "The ions of ReX, in the gas", "The ions of ReIₙ, in the gas"], "method": {"structure": "The lowest form found of the neutral, a septet, from starts that the learned potential OrbMol-v2 proposed. It was relaxed in ωB97X-D3(BJ), in PySCF.", "cross_section": "The binary-encounter-Bethe (BEB) model of Kim and Rudd (Phys. Rev. A 50, 3954), a formula with no fitted constant, on the binding and kinetic energies of Hartree–Fock orbitals from PySCF 2.15.1. Those are in def2-TZVP. The level with the largest share (95%) of the orbital that ωB97X-D3(BJ)'s ion lacks is moved to ωB97M-V's vertical ionisation energy, as is any that lies above that, and the others keep Hartree–Fock's energies, which are often too deep. The rates depend strongly on those levels, so they're rougher than the peak. It's the total over all the ions that a collision gives, but leaves out excitation followed by autoionisation. Orbitals of like energies are listed together. Atoms beyond Ne have that basis uncontracted, and SBKJC core potentials, after Huo and Kim (Chem. Phys. Lett. 319, 576). Ionisation from those cores is left out.", "on_G₀W₀'s_levels": "The same sum, on ωB97X-D3(BJ)'s orbitals in that basis, with their binding energies from PySCF's G₀W₀ (density-fitted, by analytic continuation), and with no level moved. Each estimates a band of the photoelectron spectrum, without spin–orbit coupling, though beyond about 20 eV a real band often breaks up into satellites. Levels that DFT puts deeper than 40 eV only keep DFT's energies, and are marked so. A level's make-up is Löwdin's, in the free atoms' orbitals. Each spin has levels of its own, which only roughly stand for the ion's multiplets.", "dipole_and_polarisability": "ωB97M-V without its VV10 term, in PySCF, with all electrons in x2c-TZVPPall and diffuse functions. The polarisability is the electronic part alone, from the dipole in small static fields."}, "checks_against_measurements": ["On 1 measured peak cross section of a transition metal's compound, BEB on Hartree–Fock's levels is off by 0.30 Å² (2.0%), but that is too few to judge. BEB on G₀W₀'s levels is off by 9.7%.", "The rates, and the cross sections away from the peak, aren't checked.", "On 23 measured first photoelectron bands of transition metals' compounds (mostly closed shells), G₀W₀ is off by a mean of 0.25 eV (2.6%) and at most 0.7 eV, which passes the limit of 5% that was set beforehand. Their deeper levels aren't checked.", "On 16 measured polarisabilities (of hydrides, halides, three metallocenes and OsO4), ωB97M-V is off by a mean of 0.31 Å³ (3.6%), which passes the limit of 6% that was set beforehand, as do its trends. It had no case like this one, so this counts as unchecked."], "doubts": ["Some of these results are doubtful; see the notes after them."], "vertical_ionisation_energy_eV": {"ωB97M-V": 7.62, "PBE0-D3(BJ)": 7.57, "r²SCAN-D4": 7.6, "B2GP-PLYP-D3(BJ)": 7.51, "CCSD(T)": 7.61}, "Hartree–Fock_orbitals_[binding_eV,kinetic_eV,electrons]": [[7.9, 16.9, 1, "moved to the ionisation energy"], [9.5, 17.1, 2], [9.8, 12.6, 2], [11.2, 15.3, 1], [11.5, 22.4, 1], [13.5, 48.3, 4], [13.8, 37.1, 1], [23.5, 10.7, 2], [54.3, 54.7, 3], [62.8, 52.5, 3], [98.2, 40.2, 1], [104.1, 38.8, 1]], "BEB_cross_section_Å²": {"8 eV": 0.068, "10 eV": 0.577, "12 eV": 1.85, "15 eV": 3.9, "20 eV": 6.64, "30 eV": 9.52, "50 eV": 11.0, "70 eV": 10.8, "100 eV": 9.97, "200 eV": 7.43, "500 eV": 4.18, "1000 eV": 2.5}, "its_peak": {"eV": 54, "Å²": 11.0}, "BEB_rate_coefficient_for_Maxwellian_electrons_m³_per_s": {"kT = 2 eV": {"value": 9.1e-16, "with_the_methods'_highest_and_lowest_ionisation_energies": [9.1e-16, 9.5e-16]}, "kT = 3 eV": {"value": 5.4e-15, "with_the_methods'_highest_and_lowest_ionisation_energies": [5.4e-15, 5.6e-15]}, "kT = 5 eV": {"value": 2.7e-14, "with_the_methods'_highest_and_lowest_ionisation_energies": [2.7e-14, 2.7e-14]}, "kT = 10 eV": {"value": 1.1e-13, "with_the_methods'_highest_and_lowest_ionisation_energies": [1.1e-13, 1.1e-13]}}, "on_G₀W₀'s_levels": {"G₀W₀_levels_[binding_eV,kinetic_eV,electrons,make-up]": [[7.6, 19.4, 1, "38% I 5p, 37% Re 6s"], [9.2, 24.0, 2, "77% I 5p, 22% Re 5d"], [9.6, 13.4, 2, "92% I 5p"], [10.8, 16.4, 1, "78% I 5p"], [10.8, 31.0, 1, "46% Re 5d, 45% Re 6s"], [11.4, 49.8, 2, "99% Re 5d"], [11.5, 38.4, 2, "78% Re 5d, 22% I 5p"], [12.2, 25.9, 1, "48% I 5p, 37% Re 5d"], [20.1, 10.8, 1, "93% I 5s"], [20.6, 10.9, 1, "93% I 5s"], [51.1, 54.4, 3, "100% Re 5p", "DFT's"], [54.9, 53.3, 3, "100% Re 5p", "DFT's"], [89.9, 40.6, 1, "100% Re 5s", "DFT's"], [92.7, 40.1, 1, "100% Re 5s", "DFT's"]], "BEB_cross_section_Å²": {"8 eV": 0.06, "10 eV": 0.657, "12 eV": 2.05, "15 eV": 4.48, "20 eV": 7.4, "30 eV": 10.6, "50 eV": 12.1, "70 eV": 11.9, "100 eV": 11.0, "200 eV": 8.19, "500 eV": 4.6, "1000 eV": 2.74}, "its_peak": {"eV": 54, "Å²": 12.2}, "BEB_rate_coefficient_for_Maxwellian_electrons_m³_per_s": {"kT = 2 eV": 1e-15, "kT = 3 eV": 6.1e-15, "kT = 5 eV": 3e-14, "kT = 10 eV": 1.2e-13}, "agreement": "Its first level, at 7.64 eV, is within 1% of ωB97M-V's vertical ionisation energy without its spin–orbit shift. Its peak is 10% above that on Hartree–Fock's levels, and its rate at kT = 3 eV is 12% above theirs."}, "in_ωB97M-V": {"dipole_moment_D": 2.1, "mean_polarisability_Å³": 13.0}, "atoms_in_ωB97X-D3(BJ)_Å": "Re 0.000 0.000 0.000; I -1.616 -2.080 -0.296", "notes_on_the_results": {"doubts": ["The quintet of ReI lies too close to its septet to be sure of its spin."]}, "run_times": ["ωB97X-D3(BJ) relaxations of a neutral species, with its vibrations, and its single points in four functionals and with spin–orbit coupling, and its ions at that structure, its Hartree–Fock orbitals and its dipole in small fields, in PySCF (2 atoms): 491 s on 4 vCPUs (AMD EPYC).", "ωB97X-D3(BJ) single points of a neutral and its cation, with the neutral's Hartree–Fock orbitals and G0W0 levels, in PySCF (2 atoms): 31 s on 4 vCPUs (AMD EPYC)."]}